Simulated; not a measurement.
{"formula": "PrZr3F15", "space_group": "R3m", "property": "large polarons", "method": {"name": "r²SCAN, by Fröhlich's model and Feynman's solution of it, from the band masses, the Born charges and the vibrations at Γ", "program": "our DFT code", "known_error": "In our tests on six simple semiconductors and halides, the electrons' coupling lay within 20% of the value that follows from measurements in five (listed by Devreese, arXiv:cond-mat/0004497) and was half of it in CuCl (whose measured phonon we took from memory), and holes, edges of d or f bands and compounds of Pb, Bi or Po weren't tested; none of those tests used our PAW files with 4f in the core."}, "notes": ["With 4f held in the core, the band edges are those of the other electrons, and the real crystal may have a 4f level between them.", "Masses are in electron masses, at the polar phonons' energy from each band edge, and α is the Fröhlich coupling. The model leaves out short-range forces, which can trap a carrier whatever its α.", "Here k is in the reciprocal vectors of the cell that is given.", "The remaining notes are on the crystal's structure and ground state.", "Pr is calculated as trivalent, with its 4f electrons held in the core, so their moment and levels are left out. Its PAW file is pslibrary's, regenerated with an added f projector that was set by agreement with VASP.", "Pr's filled 4f level can really lie above the anions' bands, and narrow the gap greatly.", "The gap in r²SCAN is usually too narrow, unless a real 4f level lies inside it."], "caution": "Some of these results are doubtful; see the notes after them.", "structure": {"cell": {"a": 12.355, "c": 6.183}, "sites": [["Pr", "3a", 0, 0, 0.0016], ["Zr", "9b", 0.1439, 0.8561, 0.496], ["F", "9b", 0.0741, 0.9259, 0.2868], ["F", "9b", 0.0794, 0.9206, 0.7359], ["F", "9b", 0.2197, 0.7803, 0.6797], ["F", "18c", 0.0803, 0.3748, 0.2725]], "relaxed_in": "r²SCAN", "starting_structure": "a measured one from the Crystallography Open Database"}, "values": {"electron_frohlich_coupling": null, "electron_polaron_binding_meV": null, "electron_polaron_mass_m_e": null, "hole_frohlich_coupling": 18.8, "hole_polaron_binding_meV": null, "hole_polaron_mass_m_e": null, "mean_longitudinal_polar_phonon_meV": 52}, "ground_state": {"method": "r²SCAN", "program": "our DFT code", "energy_above_hull_meV_per_atom": 16, "magnetic_order_without_4f_moments": "none"}, "notes_on_the_results": {"notes": ["ε∞ is 2.43 and ε₀ is 12.3, and 1/ε∞ − 1/ε₀, as a mean over directions, is 0.328. The longitudinal polar modes that screen most lie between 31 and 82 meV.", "Electrons, at a point near k = (0.39, 0.56, 0.43): their bands are flat in some direction, so they have no mass, and the model doesn't apply.", "Holes, at a point near k = (1, 0, 0.24): the conductivity mass is 11, and α uses ⟨√m⟩² = 12. Summed over the polar modes, α is 18.81, and with a mean phonon of 52 meV the length √(ħ/2mω) is 2.5 Å. The polaron is bound by 2090 meV, and its mass is 27000. The polaron's binding and mass count as no value, since so strongly coupled a carrier may well trap itself and hop, which a large polaron's model doesn't describe.", "The lowest vibration at Γ, at 26 cm⁻¹, is too near zero to tell whether the crystal would distort."]}, "run_times": {"this_property": ["Our DFT code, r²SCAN DFPT Γ-point phonons, permittivity and Born charges with their ground state (19 atoms, 54 k-points): 8.0 min on 16 vCPUs (AMD EPYC).", "Our DFT code, r²SCAN single point with band energies, 2 runs (19 atoms, 54 k-points): 14 s (bands at 71 k-points) and 41 s (bands at 393 k-points) on 16 vCPUs (AMD EPYC).", "Our DFT code, r²SCAN single point with band energies, 2 runs (19 atoms, 54 k-points, bands at 1 k-point): 8 to 15 s each on 4 vCPUs (AMD EPYC).", "Together these used 2.4 vCPU-hours."]}}